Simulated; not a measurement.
{"formula": "Tl2CrU2S6", "space_group": "C2/m", "property": "band gap", "method": {"name": "HSE06, without phonons or spin–orbit coupling", "program": "dft", "known_error": "We have no test on such magnets, and in our tests on four magnetic dioxides of actinides HSE06 missed the measured gap by 0.3 eV on average."}, "notes": ["The least direct gap is taken within one spin.", "Spin–orbit coupling, which is left out, may narrow or close this gap.", "In our tests on 202 insulators with thallium, it took 0.15 eV off the gap in the median, and up to 1.0.", "HSE06's band edges were sought on its k-mesh, at points where the ground state's bands lie at or near their edges, and where its own levels pointed to a narrower gap. So a place that symmetry doesn't fix is usually taken from those bands, and is only rough.", "HSE06 can open a false gap in a magnetic chalcogenide, pnictide or intermetallic compound of V, Cr, Fe, Co or Ni that is really a metal, or make a real gap far too wide: in one of our tests three times the measured one.", "HSE06 with spin–orbit coupling isn't set up here for magnets.", "Coordinates of k are in the reciprocal axes of the conventional cell.", "The remaining notes are on the crystal's structure and ground state.", "A partly filled 5f shell has several states in r²SCAN, and a calculation can end in one that is up to 0.1 eV per atom above the lowest, with another gap and another ranking of the magnetic orders.", "The ground state's moments on uranium are the spins alone, without the orbital moments that spin–orbit coupling brings. The real moments on uranium, and their order, may be quite different, or they may vanish.", "r²SCAN puts the filled 5f levels of uranium too high and the empty ones too low, which can close a gap, and then makes its magnetic order unreliable.", "Without a U, r²SCAN+rVV10 can turn an insulating sulfide or selenide with moments into a metal, as r²SCAN did GaV₄S₈ in our tests, though most such metals had no gap in HSE06 either.", "r²SCAN+rVV10 can give a metal moments that are too large, or that the real one lacks, and can choose the wrong order."], "caution": "Some of these results are doubtful; see the notes after them.", "values": {"band_gap_eV": 0.5, "gap_type": "indirect", "valence_top_at": "near k = (0.53, 0.09, 0.02)", "conduction_bottom_at": "near k = (0.29, 0.82, 0.3)", "least_direct_gap_eV": 0.56, "least_direct_gap_at": "near k = (0.58, 0.17, −0.02)", "band_gap_with_spin_orbit_eV": null}, "structure": {"cell": {"a": 6.677, "b": 11.627, "c": 7.815, "beta": 107.29}, "sites": [["Tl", "4g", 0, 0.1727, 0], ["Cr", "2c", 0, 0, 0.5], ["U", "4h", 0, 0.3359, 0.5], ["S", "4i", 0.2351, 0, 0.307], ["S", "8j", 0.2191, 0.1541, 0.6917]], "relaxed_in": "r²SCAN+rVV10", "starting_structure": "a calculated one from the Alexandria database"}, "ground_state": {"method": "r²SCAN+rVV10", "program": "dft", "energy_above_hull_meV_per_atom": 99, "band_gap_eV": 0.0, "band_gap_with_spin_orbit_eV": 0.0, "magnetic_order": "ferromagnetic", "kind_of_order_is_decided_in_this_method": false}, "notes_on_the_results": {"notes": ["At their nearest, the two edges' k-points lie 0.28 Å⁻¹ apart.", "Both edges belong to the majority spin.", "HSE06's state is the lower of two that were found with the d or f orbitals filled differently, by 14 meV per atom.", "The structure was relaxed as a metal's, since r²SCAN+rVV10 leaves it no gap.", "The remaining notes are on the crystal's structure and ground state.", "The magnetic order is undecided, since the lowest states are too close to rank with confidence.", "Spin–orbit coupling takes the ground state's density of states at the Fermi level from 0.26 to 0.48 per eV per atom."]}, "run_times": {"this_property": ["HSE06 single point with band energies (11 atoms, 4×4×4 k-mesh, bands at 7 k-points, spin-polarised): 19 min on 16 vCPUs (Intel Xeon).", "HSE06 single point with band energies, 8 runs (11 atoms, 4×4×4 k-mesh, spin-polarised): from 14 min (bands at 7 k-points) to 26 min (bands at 17 k-points) on 32 vCPUs (Intel Xeon), summing to 2.8 h.", "PBEsol+U single point, 9 runs (11 atoms, 12 k-points, spin-polarised): 26 s to 7.4 min each on 4 vCPUs (Intel Xeon), summing to 21 min.", "PBEsol+U search for the lowest filling of the orbitals (11 atoms, 12 k-points, spin-polarised, light settings): 7.3 min on 4 vCPUs (Intel Xeon).", "Together these used 96 vCPU-hours."]}}